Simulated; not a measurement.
{"formula": "TlSr2OsO6", "space_group": "P1", "property": "orbital make-up of the electronic states", "method": {"name": "r²SCAN, with Löwdin's projections of the states", "program": "our DFT code", "known_error": "In our tests on 61 crystals, our DFT code and VASP agreed within 0.05 eV on a centre and 1 point on a share nine times in ten, but another choice of orbitals often changes a share by 10 to 60% of itself, and typically moves a centre by 0.1 eV, or by 0.3 for an early metal's d and 0.7 for a metal's p."}, "notes": ["Our DFT code projects the states on free atoms' orbitals, made orthogonal by Löwdin's method, and our own script averages over energy, so counts and shares are approximate.", "A shell's centre is the mean energy of the middle 80% of its filled states, over all its element's atoms, and its marks are the means around their 10% and 90% points. Its count includes its share of the bonds, so a formally empty shell has one too.", "What a shell has below the lowest energy that is counted, as in the 2s bands of N, O and F, is left out, so its count can be short.", "Energies are from the valence-band top, and states are counted down to −12 eV, or −17 for Tl 6s. A shell may have gaps between its marks, so its centre is a mean and needn't be a level. Weight in a distant band can pull a mark far out, and the centre too.", "The shares of the highest filled and the lowest empty state are means over any states that are degenerate with them. Those within 0.3 eV can differ, since a flatter band nearby can outweigh that state.", "The rest of the states lies in shells that aren't named, such as most elements' outer s, or in no orbital, as between the atoms. Most metals' empty p shells aren't projected on, so their neighbours' counts and shares take in part of that weight.", "The empty d shell of Sr is projected on for the shares, and not for the counts.", "The d shell of Sr is wide enough to take in part of the neighbours' states, so its weight in the filled states can be too high.", "These states are calculated without spin–orbit coupling, which would split Os 5d and Tl 6p, and could mix or swap the make-up of the band edges.", "The remaining notes are on the crystal's structure and ground state.", "The ground state's two gaps alone don't show whether spin–orbit coupling has inverted the bands.", "The magnetic orders were compared without spin–orbit coupling, which is strong on Os, and can change which is lowest.", "r²SCAN can choose the wrong magnetic order, or give one to a crystal that really has none."], "caution": "The crystal's structure or ground state is in some doubt; see the notes after the results.", "structure": {"cell": {"a": 5.819, "b": 6.024, "c": 10.361, "alpha": 74.14, "beta": 89.49, "gamma": 62.23}, "sites": [["Tl", "1a", 0, 0, 0], ["Tl", "1a", 0.4726, 0.0559, 0.4208], ["Sr", "1a", 0.1177, 0.7036, 0.3837], ["Sr", "1a", 0.3385, 0.3051, 0.0439], ["Sr", "1a", 0.5529, 0.862, 0.7819], ["Sr", "1a", 0.8513, 0.2776, 0.6301], ["Os", "1a", 0.2003, 0.5723, 0.7077], ["Os", "1a", 0.6375, 0.6567, 0.1995], ["O", "1a", 0.0082, 0.8068, 0.816], ["O", "1a", 0.1363, 0.3035, 0.8119], ["O", "1a", 0.2304, 0.8599, 0.5873], ["O", "1a", 0.3311, 0.924, 0.2441], ["O", "1a", 0.3934, 0.3374, 0.5981], ["O", "1a", 0.4388, 0.4885, 0.2147], ["O", "1a", 0.4759, 0.8599, 0.0159], ["O", "1a", 0.5211, 0.4451, 0.816], ["O", "1a", 0.7595, 0.897, 0.1961], ["O", "1a", 0.8052, 0.4769, 0.3745], ["O", "1a", 0.8695, 0.7015, 0.5958], ["O", "1a", 0.901, 0.4538, 0.1248]], "relaxed_in": "r²SCAN", "starting_structure": "a calculated one from the Alexandria database"}, "values": {"filled_shells": {"Tl 6s": {"electrons_per_atom": 1.7, "centre_eV": -4.17, "lower_mark_eV": -7.3, "upper_mark_eV": -0.9}, "Tl 6p": {"electrons_per_atom": 0.7, "centre_eV": -3.75, "lower_mark_eV": -6.7, "upper_mark_eV": -1.5}, "Os 5d": {"electrons_per_atom": 4.9, "centre_eV": -6.09, "lower_mark_eV": -7.2, "upper_mark_eV": -1.7}, "O 2p": {"electrons_per_atom": 4.9, "centre_eV": -3.47, "lower_mark_eV": -6.6, "upper_mark_eV": -1.7}}, "shares_within_0.3_eV_of_the_valence_band_top_percent": {"O 2p": 46, "Os 5d": 44, "Sr 4d": 4, "Tl 6p": 2, "Tl 6s": 1, "the rest": 4}, "shares_within_0.3_eV_of_the_conduction_band_bottom_percent": {"Os 5d": 45, "O 2p": 44, "Sr 4d": 4, "Tl 6p": 3, "Tl 6s": 1, "the rest": 3}, "shares_of_the_highest_filled_state_percent": {"O 2p": 47, "Os 5d": 44, "Sr 4d": 4, "Tl 6p": 2, "Tl 6s": 1, "the rest": 2}, "shares_of_the_lowest_empty_state_percent": {"Os 5d": 44, "O 2p": 43, "Tl 6p": 4, "Sr 4d": 4, "Tl 6s": 2, "the rest": 3}, "other_spins_edge_below_the_valence_band_top_eV": 0.58, "other_spins_edge_above_the_conduction_band_bottom_eV": 0.08, "top_and_bottom_have_opposite_spins": false}, "ground_state": {"method": "r²SCAN", "program": "our DFT code", "energy_above_hull_meV_per_atom": 66, "magnetic_order": "ferromagnetic", "kind_of_order_is_decided_in_this_method": false}, "notes_on_the_results": {"notes": ["The remaining notes are on the crystal's structure and ground state.", "The crystal's relaxation began in space group R3 with 10 atoms in the primitive cell, and didn't keep that symmetry.", "The magnetic order is undecided, since the lowest states are too close to rank with confidence.", "Without a U, the gap in r²SCAN of a compound with moments on an open d shell can be several times too narrow."]}, "run_times": {"this_property": ["Our DFT code, r²SCAN single point with density of states, 2 runs (40 atoms, 108 k-points, 363-point k-mesh for the density of states, spin-polarised): 34 to 44 min each on 16 vCPUs (Intel Xeon).", "Of these, the runs added for the analysis of the shells (methods run: r²SCAN) used 9.0 vCPU-hours.", "Of these, the runs added for the analysis of the band edges (methods run: r²SCAN) used 12 vCPU-hours.", "A calculation may also rest on runs that weren't added for it."]}}